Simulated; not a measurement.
{"formula": "LaPt4B", "space_group": "P6/mmm", "property": "Bader charges", "method": {"name": "r²SCAN, with Bader's analysis of the density", "program": "our DFT code", "known_error": "In our tests on over 100 crystals, our DFT code's and VASP's mean charges of an element differed by 0.01 e in the median, and by about 0.3 e at most, in perchlorates, where our DFT code's match a calculation with all the electrons."}, "notes": ["A Bader charge is not an oxidation state: in a salt it's usually smaller, and in an alloy it also counts how the atoms share the space.", "Our own script averages the atoms' charges, and gives any maximum of the density on a bond between two like atoms of a non-metal or metalloid to those atoms.", "Electrons between the atoms, as in an electride, count as an atom's unless the density has a maximum there.", "The values leave out spin–orbit coupling."], "structure": {"cell": {"a": 5.497, "c": 7.672}, "sites": [["La", "1a", 0, 0, 0], ["La", "1b", 0, 0, 0.5], ["Pt", "2c", "1/3", "2/3", 0], ["Pt", "6i", 0.5, 0, 0.3], ["B", "2d", "1/3", "2/3", 0.5]], "relaxed_in": "r²SCAN", "starting_structure": "a calculated one from the Materials Project"}, "values": {"mean_charges_e": {"La": 1.73, "Pt": -0.51, "B": 0.29}, "mean_basin_volumes_Å3": {"La": 19.7, "Pt": 18.6, "B": 6.4}}, "ground_state": {"method": "r²SCAN", "program": "our DFT code", "energy_above_hull_meV_per_atom": 3, "magnetic_order": "none"}, "run_times": {"this_property": ["Our DFT code, r²SCAN single point with Bader charges (12 atoms, 567 k-points): 39 s on 4 vCPUs (AMD EPYC)."]}}